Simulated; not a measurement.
{"formula": "Cs3HSe2O8", "space_group": "C2/c", "property": "spin–orbit splittings at the band edges", "method": {"name": "r²SCAN with spin–orbit coupling", "program": "dft", "known_error": "In our tests on 11 semiconductors with no atom heavier than tellurium, r²SCAN's split-off energies were typically 5% under the measured ones (in Carrier and Wei, arXiv:cond-mat/0403409), while its gaps are usually too narrow, and its spin splittings have had only one test against measurement (Sakano et al., arXiv:1205.3005)."}, "notes": ["The bands, and so the gap, were made self-consistent with spin–orbit coupling, with no atom moved.", "The crystal has an inversion, which with time reversal keeps every level twofold, so no band's spins are split.", "The remaining notes are on the crystal's structure and ground state.", "The gap in r²SCAN is typically 20 to 30% too narrow, by our tests."], "structure": {"cell": {"a": 16.083, "b": 6.425, "c": 10.975, "beta": 102.67}, "sites": [["Cs", "4e", 0, 0.2515, 0.25], ["Cs", "8f", 0.1903, 0.2784, 0.6526], ["H", "4a", 0, 0, 0], ["Se", "8f", 0.1161, 0.2129, 0.9663], ["O", "8f", 0.0098, 0.1623, 0.9484], ["O", "8f", 0.1243, 0.4329, 0.8958], ["O", "8f", 0.1552, 0.2265, 0.1172], ["O", "8f", 0.156, 0.0166, 0.903]], "relaxed_in": "r²SCAN", "starting_structure": "a calculated one from the Materials Project"}, "values": {"r²SCAN_gap_without_the_coupling_eV": 4.85, "r²SCAN_gap_with_the_coupling_eV": 4.85, "valence_top_at": "Γ", "conduction_bottom_at": "Γ", "valence_spin_splitting_meV": 0, "valence_spin_splitting_coefficient_α_eV_Å": 0, "conduction_spin_splitting_meV": 0, "conduction_spin_splitting_coefficient_α_eV_Å": 0}, "ground_state": {"method": "r²SCAN", "program": "dft", "energy_above_hull_meV_per_atom": 0, "magnetic_order": "none"}, "notes_on_the_results": {"notes": ["Without the coupling, neither edge is a threefold level that lies clear of the other bands, so no split-off energy is given."]}, "run_times": {"this_property": ["r²SCAN+SOC single point with band energies (28 atoms, 24 k-points, with a search for the band edges over many further k-points): 37 s on 16 vCPUs (AMD EPYC)."]}}